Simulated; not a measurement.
{"formula": "In3AlSb4", "space_group": "P-43m", "property": "surface energy and band edges", "of": {"face": "(2 1 0)", "terminations": ["half a plane of Sb, with Sb at 0.10 Å and 2 In at 0.74 Å beneath it as cut", "half a plane of Sb, with InAl at 0.70 Å beneath it as cut"]}, "method": {"name": "r²SCAN+rVV10 on a slab, with HSE06 for the band edges that are marked so", "program": "dft", "known_error": "We haven't tested such a face's values against measurement."}, "notes": ["The surface stress is rough: in our test on one face of a metal, it went from 0.8 to 1.9 N/m with the mesh and the thickness.", "The cut leaves half of one plane on each side, and a face that ends in a whole plane can have very different values.", "The cut breaks 7.0 In–Sb (2.82 Å) and 1.6 Al–Sb (2.69 Å) bonds per nm², for the two new faces together.", "The slab's two sides differ, so its energy and stress are their means, and any pair of numbers is in the order of the terminations.", "The slab is bare and stoichiometric. A learned potential (PET-OMat) chose its cut and starting positions, from which r²SCAN+rVV10 relaxed it, with its middle held. A reconstruction may have been missed.", "The remaining notes are on the crystal's structure and ground state.", "Without spin–orbit coupling, a narrow gap in r²SCAN+rVV10 of a compound of Sb, Te, Hg or Tl can be too wide as well as too narrow.", "With spin–orbit coupling a gap in r²SCAN+rVV10 is usually too narrow, so it needn't be nearer the real one than the gap without."], "caution": "Some of these results are doubtful; see the notes after them.", "values": {"mean_surface_energy_J_per_m2": 0.78, "ionisation_energy_eV": null, "electron_affinity_eV": null, "mean_tensile_surface_stress_averaged_over_directions_N_per_m": 1.0, "outer_atoms_move_out_from_slab_middle_A": [{"Sb": 0.02}, {"Sb": -0.2}]}, "structure": {"cell": {"a": 6.427}, "sites": [["In", "3c", 0, 0.5, 0.5], ["Al", "1a", 0, 0, 0], ["Sb", "4e", 0.2415, 0.2415, 0.2415]], "relaxed_in": "r²SCAN+rVV10", "starting_structure": "an ordered model of a disordered alloy, made by putting other elements into a structure from the Materials Project or the Crystallography Open Database and relaxing it with the learned potential PET-OMat", "slab": {"atoms": 96, "thickness_A": 17.2, "surface_cell": {"a": 12.85, "b": 14.37, "gamma": 90.0}}}, "ground_state": {"method": "r²SCAN+rVV10", "program": "dft", "energy_above_hull_meV_per_atom": 6, "magnetic_order": "none"}, "notes_on_the_results": {"notes": ["Once relaxed, the slab seems to have an electric field inside, which tilts its levels from one face to the other. So its levels are unreliable, and aren't given as values.", "Relaxing forms new Al–Sb bonds of 2.87 Å in place of severed ones.", "It moves Al atoms by up to 2.3 Å, so the values are of a face that has rearranged, and may no longer end as it was cut.", "The slab has next to no gap, because its faces have states of their own or charge passes between them. Moments or a larger reconstruction could open a gap and lower the energy.", "The values leave out spin–orbit coupling, which takes the crystal's gap from 0.59 to 0.38 eV, and can move both band edges.", "Another cut of this face gives 0.73 J/m², as the mean of its two sides.", "Another cut of this face gives 0.8 J/m².", "The remaining notes are on the crystal's structure and ground state.", "Another structure of this formula, one built by analogy with a form of In₃GaSb₄, in space group I-42m, lies 5 meV per atom below the crystal."]}, "run_times": {"this_property": ["The learned potential PET-OMat, first guess at the structure, which DFT may not use (8 atoms): 9 s on 4 vCPUs (AMD EPYC).", "The learned potential PET-OMat, screening and relaxations of candidate slabs, 4 runs (at most 128 atoms): from 39 s (1 face) to 3.3 min (9 faces) on 16 vCPUs, summing to 6.4 min.", "r²SCAN+rVV10 single point, 20 runs: from 15 s (24 atoms, 25 k-points, cell with vacuum) to 7.8 min (96 atoms, 20 k-points, cell with vacuum) on 16 vCPUs (AMD EPYC), summing to 36 min.", "r²SCAN+rVV10 single point, 10 runs: from 11 s (8 atoms, 160 k-points) to 79 s (8 atoms, 828 k-points) on 4 vCPUs (AMD EPYC), summing to 4.4 min.", "r²SCAN+rVV10 relaxation in a fixed cell, 11 runs (cell with vacuum): from 13 s (16 atoms, 16 k-points, 4 steps) to 7.0 min (96 atoms, 9 k-points, 6 steps) on 16 vCPUs, summing to 24 min.", "r²SCAN+rVV10 single point with band energies, 5 runs (cell with vacuum): from 20 s (24 atoms, 25 k-points, bands at 11 k-points) to 10 min (96 atoms, 20 k-points, bands at 14 k-points) on 16 vCPUs (AMD EPYC), summing to 19 min.", "r²SCAN+rVV10 single point with band energies, 2 runs (8 atoms, bands at 1 k-point): 6 s (54 k-points) and 7 s (5×5×5 k-mesh) on 4 vCPUs (AMD EPYC).", "HSE06 single point with band energies (8 atoms, 54 k-points, bands at 2 k-points): 41 s on 16 vCPUs (AMD EPYC).", "HSE06 single point, 3 runs (cell with vacuum): from 3.2 min (16 atoms, 9 k-points) to 26 min (32 atoms, 6 k-points) on 16 vCPUs (AMD EPYC), summing to 37 min.", "HSE06 single point, 2 runs (64 atoms, 4 k-points, cell with vacuum): 38 min to 2.4 h each on 32 vCPUs.", "Together these used 129 vCPU-hours.", "These runs were for 6 cuts of its faces together."]}}